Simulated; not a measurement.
{"formula": "Ba2YReO6", "space_group": "Fm-3m", "property": "optical response and colour of a metal", "method": {"name": "r²SCAN", "program": "dft", "known_error": "In our tests on 21 metals, its reflectance near 633 nm missed the measured one by 4 percentage points in the median, but by 19 to 28 in copper, TiN and AuAl₂, and in an earlier test by 38 in VN."}, "notes": ["The spectrum is that of independent particles, without local fields or spin–orbit coupling. The free electrons' damping isn't calculated, but taken as 0.1 eV. The transitions between bands are smeared by 0.1 eV, and their lifetimes, which would smooth peaks and dips, are left out.", "A reflectance is a flat surface's at normal incidence, and the colour is that of its mirror reflection in daylight. They and ε are means over polarisations. The film is free-standing and has that mean ε, and the sunlight is AM1.5G. The sphere is far smaller than the wavelength, and a value for a range is a mean over photon energy.", "These are the figures of the magnetic order that is given, and can change much with that order. The plasma energy and colour can be far off if the moments are false.", "The lowest plasmon is taken as the first energy at which ε₁ rises through zero with an ε₂ under 2, or under 5 if that zero is sharp. The strongest peak of energy loss can lie far higher.", "The remaining notes are on the crystal's structure and ground state.", "Without a U, r²SCAN can turn an insulating oxide or halide with moments into a metal.", "The magnetic orders were compared without spin–orbit coupling, which is strong on Re, and can change which is lowest.", "r²SCAN can give a metal moments that are too large, or that the real one lacks, and can choose the wrong order."], "caution": "The crystal's structure or ground state is in some doubt; see the notes after the results.", "values": {"unscreened_plasma_energy_of_free_electrons_eV": 1.84, "lowest_plasmon_eV": 0.92, "interband_onset_eV": null, "width_of_clear_window_above_plasmon_eV": 2.52, "reflectance_percent": {"450 nm": 15, "550 nm": 13, "633 nm": 12, "650 nm": 11}, "permittivity_at_633_nm": {"ε1": 4.1, "ε2": 0.05}, "interband_ε2": {"0.5 eV": 0.77, "0.75 eV": 0.19, "1 eV": 0.05, "1.25 eV": 0.0, "1.5 eV": 0.0, "2 eV": 0.0, "3 eV": 0.03, "5 eV": 4.0}, "colour_CIELAB": {"L*": 43, "a*": -1, "b*": -6, "C*": 6}, "sunlight_absorbed_by_an_opaque_piece_percent": 83, "daylight_through_a_10_nm_film_percent": 96, "absorption_of_a_small_sphere_in_water_um2_per_um3": {"400 to 700 nm": 0.13, "700 to 1350 nm": 0.9}, "mean_interband_ε2_from_800_to_2500_nm": 0.13}, "structure": {"cell": {"a": 8.384}, "sites": [["Ba", "8c", 0.25, 0.25, 0.25], ["Y", "4a", 0, 0, 0], ["Re", "4b", 0.5, 0.5, 0.5], ["O", "24e", 0.2655, 0, 0]], "relaxed_in": "r²SCAN", "starting_structure": "a calculated one from the Materials Project"}, "ground_state": {"method": "r²SCAN", "program": "dft", "energy_above_hull_meV_per_atom": 0, "magnetic_order": "ferromagnetic", "kind_of_order_is_decided_in_this_method": false}, "notes_on_the_results": {"notes": ["With the transitions between bands, the lowest plasmon lies at 0.92 eV, where the mean ε₁ rises through zero and ε₂, with the free electrons' part, is 0.50.", "Up to 8 eV, the mean ε₂ of the transitions between bands has a local peak of 4.9 at 4.8 eV. It is already over 1 at 0.3 eV, the lowest energy that is looked at, so no onset is given. But it falls under 1 higher up. Counting only energies below 5 eV, it stays there longest from 0.47 eV, and that stretch ends at 3.45 eV. It stays under 1 from the plasmon up to 3.45 eV, which is a clear window of 2.52 eV.", "Between 0.5 and 5 eV, a small sphere of it in water absorbs with its most prominent peak at 0.71 eV, where its cross-section for each volume is 64 μm² per μm³ and ε is −3.4 + 1.2i. The sphere's plasmon needs ε₁ near −3.5 and a small ε₂.", "The remaining notes are on the crystal's structure and ground state.", "The magnetic order is undecided, since the lowest states are too close to rank with confidence.", "The Re ions lie on a symmetry axis and, by a rough count from the net moment, may have their d level partly filled. Uniform strains that split it led to no clearly lower state, but no run started from a Jahn–Teller distortion that alternates from ion to ion. So r²SCAN could have missed a gap that needs such a distortion, or an order of the orbitals or charges."]}, "run_times": {"this_property": ["r²SCAN single point with independent-particle optics (10 atoms, 9×9×9 k-mesh, 66 empty bands, spin-polarised): 28 min on 4 vCPUs (AMD EPYC)."]}}